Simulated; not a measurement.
{"formula": "Tb4HfAl15", "space_group": "R-3m", "property": "optical response and colour of a metal", "method": {"name": "r²SCAN", "program": "our DFT code", "known_error": "In our tests on 21 metals, its reflectance near 633 nm missed the measured one by 4 percentage points in the median, but by 19 to 28 in copper, TiN and AuAl₂, and in an earlier test by 38 in VN."}, "notes": ["The spectrum is that of independent particles, without local fields or spin–orbit coupling. The free electrons' damping isn't calculated, but taken as 0.1 eV. The transitions between bands are smeared by 0.1 eV, and their lifetimes, which would smooth peaks and dips, are left out.", "A reflectance is a flat surface's at normal incidence, and the colour is that of its mirror reflection in daylight. They and ε are means over polarisations. The film is free-standing and has that mean ε, and the sunlight is AM1.5G. The sphere is far smaller than the wavelength, and a value for a range is a mean over photon energy. The dip is the lowest clear local minimum from 390 to 750 nm, and its place is only rough.", "The 4f electrons of Tb are held in the core, so every transition from or to them is missing.", "The lowest plasmon is taken as the first energy at which ε₁ rises through zero with an ε₂ under 2, or under 5 if that zero is sharp. The strongest peak of energy loss can lie far higher. Over 8 eV ε₁ often grazes zero, so the plasmon can be many eV wide, and another zero could have counted. Its energy hasn't been tested against measurement.", "The remaining notes are on the crystal's structure and ground state.", "Tb is calculated as trivalent, with its 4f electrons held in the core, so their moment and levels are left out. Its PAW file is pslibrary's, regenerated with an added f projector that was set by agreement with VASP.", "The ground state's values with spin–orbit coupling are our DFT code's without it, plus the changes that VASP finds in r²SCAN, since our DFT code can't add it with our PAW files that hold 4f electrons in the core."], "structure": {"cell": {"a": 6.01, "c": 35.789}, "sites": [["Tb", "6c", 0, 0, 0.131], ["Tb", "6c", 0, 0, 0.3997], ["Hf", "3a", 0, 0, 0], ["Al", "9e", 0.5, 0, 0], ["Al", "18h", 0.1523, 0.8477, 0.7309], ["Al", "18h", 0.1648, 0.8352, 0.2]], "relaxed_in": "r²SCAN", "starting_structure": "a calculated one from the Materials Project"}, "values": {"unscreened_plasma_energy_of_free_electrons_eV": 3.97, "least_unscreened_plasma_energy_over_polarisations_eV": 3.54, "polarisation_of_plasmon_and_onset": "across c", "lowest_plasmon_eV": 15.34, "interband_onset_eV": null, "reflectance_percent": {"450 nm": 58, "550 nm": 57, "633 nm": 57, "650 nm": 58}, "permittivity_at_633_nm": {"ε1": 1.1, "ε2": 26}, "dip_in_reflectance": {"wavelength_nm": 570, "reflectance_percent": 56}, "interband_ε2": {"0.5 eV": 70, "0.75 eV": 57, "1 eV": 47, "1.25 eV": 31, "1.5 eV": 28, "2 eV": 26, "3 eV": 22, "5 eV": 8.7}, "colour_CIELAB": {"L*": 80, "a*": 0, "b*": -1, "C*": 1}, "sunlight_absorbed_by_an_opaque_piece_percent": 38, "daylight_through_a_10_nm_film_percent": 16, "width_of_hyperbolic_range_eV": 0.0, "absorption_of_a_small_sphere_in_water_um2_per_um3": {"400 to 700 nm": 11, "700 to 1350 nm": 4.4}, "mean_interband_ε2_from_800_to_2500_nm": 45}, "ground_state": {"method": "r²SCAN", "program": "our DFT code", "energy_above_hull_meV_per_atom": 38, "magnetic_order_without_4f_moments": "none"}, "notes_on_the_results": {"notes": ["The free electrons' plasma energy is 3.97 eV (4.2 across c and 3.5 along c). The plasmon is given for light polarised across c, where the crystal conducts best. That polarisation's ε₁ first rises through zero at 0.66 eV, but with an ε₂ of 54 that is too damped to count as a plasmon. The lowest zero that is sharp, or has little loss, is the plasmon at 15.34 eV.", "For light polarised across c, the ε₂ of the transitions between bands is already over 1 at 0.3 eV, the lowest energy that is looked at, so no onset is given. A clear window, in which it stays under 1 just above the plasmon, is looked for only where the plasmon lies under 5 eV.", "At 633 nm, by axis, ε is 2.3 + 26i across c and −1.3 + 25i along c.", "The absorption of a small sphere of it in water has no strong, clear peak between 0.5 and 5 eV, but rises to 56 μm² per μm³ by 5 eV. The sphere's plasmon needs ε₁ near −3.5 and a small ε₂.", "From 1.78 eV to 2.25 eV, ε₁ is negative for one polarisation and positive for another, and that is the widest of several such stretches. But to count as hyperbolic it has to be larger in size than ε₂ in both, and no such range is 0.05 eV wide. Within that stretch it comes nearest at 2.08 eV, where ε is 3.1 + 26i across c and −1.7 + 24i along c."]}, "run_times": {"this_property": ["Our DFT code, r²SCAN single point with independent-particle optics (20 atoms, 196 k-points, 134 empty bands): 22 min on 16 vCPUs (AMD EPYC)."]}}